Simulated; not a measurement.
{"formula": "SrMgNiH4", "space_group": "P2_13", "property": "infrared spectrum", "method": {"name": "r²SCAN, from the harmonic vibrations at Γ and the Born charges", "program": "dft", "known_error": "In our tests of r²SCAN on 200 measured infrared and Raman lines of 41 crystals, half of the frequencies were within 1.6% and nine in ten within 7%, soft ones worst, but no intensity was compared with a measurement."}, "notes": ["By symmetry, the optical modes are 7A + 7E, seen in Raman spectra alone; and 20T, seen in both Raman and infrared spectra.", "Only a few kinds of bond are examined in naming a mode's motion, so it may also stretch others.", "The lines are at their harmonic, transverse frequencies. Stability away from Γ wasn't calculated. Intensities are areas, averaged over directions and for a mole of the formula as it's written. A relative one has the largest as 100, and is null where symmetry forbids the line. Only the main shares of the kinetic energy are given.", "The remaining notes are on the crystal's structure and ground state.", "The gap in r²SCAN is typically 20 to 30% too narrow, by our tests."], "structure": {"cell": {"a": 6.873}, "sites": [["Sr", "4a", 0.337, 0.337, 0.337], ["Mg", "4a", 0.652, 0.652, 0.652], ["Ni", "4a", 0.0612, 0.0612, 0.0612], ["H", "4a", 0.9279, 0.9279, 0.9279], ["H", "12b", 0.0398, 0.5816, 0.2337]], "relaxed_in": "r²SCAN", "starting_structure": "a measured one, of the deuterated compound, from the Crystallography Open Database"}, "values": {"infrared_active_lines": 20, "strongest_line_cm-1": 1503, "its_intensity_km_per_mol": 1604, "total_intensity_km_per_mol": 5389, "highest_polar_longitudinal_frequency_cm-1": 1603, "lines": [{"frequency_cm-1": 61, "symmetry": "A", "relative_intensity": null, "raman_active": true, "kinetic_energy": "Sr 99%"}, {"frequency_cm-1": 77, "symmetry": "T", "relative_intensity": 9, "raman_active": true, "kinetic_energy": "Sr 83%"}, {"frequency_cm-1": 109, "symmetry": "E", "relative_intensity": null, "raman_active": true, "kinetic_energy": "Sr 97%"}, {"frequency_cm-1": 116, "symmetry": "T", "relative_intensity": 3, "raman_active": true, "kinetic_energy": "Sr 82%"}, {"frequency_cm-1": 121, "symmetry": "A", "relative_intensity": null, "raman_active": true, "kinetic_energy": "Ni 88%", "motion": "shifts NiH₄ groups"}, {"frequency_cm-1": 133, "symmetry": "T", "relative_intensity": 14, "raman_active": true, "kinetic_energy": "Sr 60%, Ni 29%"}, {"frequency_cm-1": 143, "symmetry": "E", "relative_intensity": null, "raman_active": true, "kinetic_energy": "Ni 82%", "motion": "shifts NiH₄ groups"}, {"frequency_cm-1": 154, "symmetry": "T", "relative_intensity": 0, "raman_active": true, "kinetic_energy": "Ni 80%", "motion": "shifts NiH₄ groups"}, {"frequency_cm-1": 185, "symmetry": "A", "relative_intensity": null, "raman_active": true, "kinetic_energy": "Mg 90%"}, {"frequency_cm-1": 193, "symmetry": "T", "relative_intensity": 0, "raman_active": true, "kinetic_energy": "Ni 91%", "motion": "shifts NiH₄ groups"}, {"frequency_cm-1": 226, "symmetry": "T", "relative_intensity": 6, "raman_active": true, "kinetic_energy": "Mg 78%"}, {"frequency_cm-1": 280, "symmetry": "T", "relative_intensity": 26, "raman_active": true, "kinetic_energy": "Mg 81%, Ni 17%"}, {"frequency_cm-1": 286, "symmetry": "E", "relative_intensity": null, "raman_active": true, "kinetic_energy": "Mg 83%, Ni 15%"}, {"frequency_cm-1": 309, "symmetry": "T", "relative_intensity": 2, "raman_active": true, "kinetic_energy": "Mg 92%"}, {"frequency_cm-1": 439, "symmetry": "T", "relative_intensity": 3, "raman_active": true, "kinetic_energy": "H 99%", "motion": "turns NiH₄ groups"}, {"frequency_cm-1": 475, "symmetry": "T", "relative_intensity": 1, "raman_active": true, "kinetic_energy": "H 99%", "motion": "turns NiH₄ groups"}, {"frequency_cm-1": 482, "symmetry": "E", "relative_intensity": null, "raman_active": true, "kinetic_energy": "H 99%", "motion": "turns NiH₄ groups"}, {"frequency_cm-1": 515, "symmetry": "T", "relative_intensity": 33, "raman_active": true, "kinetic_energy": "H 98%", "motion": "bends NiH₄ groups"}, {"frequency_cm-1": 541, "symmetry": "A", "relative_intensity": null, "raman_active": true, "kinetic_energy": "H 98%", "motion": "bends NiH₄ groups"}, {"frequency_cm-1": 707, "symmetry": "T", "relative_intensity": 0, "raman_active": true, "kinetic_energy": "H 99%", "motion": "turns NiH₄ groups"}, {"frequency_cm-1": 766, "symmetry": "T", "relative_intensity": 65, "raman_active": true, "kinetic_energy": "H 99%", "motion": "bends NiH₄ groups"}, {"frequency_cm-1": 771, "symmetry": "E", "relative_intensity": null, "raman_active": true, "kinetic_energy": "H 99%", "motion": "bends NiH₄ groups"}, {"frequency_cm-1": 778, "symmetry": "A", "relative_intensity": null, "raman_active": true, "kinetic_energy": "H 99%", "motion": "turns NiH₄ groups"}, {"frequency_cm-1": 788, "symmetry": "T", "relative_intensity": 1, "raman_active": true, "kinetic_energy": "H 100%", "motion": "bends NiH₄ groups"}, {"frequency_cm-1": 796, "symmetry": "T", "relative_intensity": 7, "raman_active": true, "kinetic_energy": "H 99%", "motion": "bends NiH₄ groups"}, {"frequency_cm-1": 806, "symmetry": "T", "relative_intensity": 28, "raman_active": true, "kinetic_energy": "H 99%", "motion": "bends NiH₄ groups"}, {"frequency_cm-1": 808, "symmetry": "E", "relative_intensity": null, "raman_active": true, "kinetic_energy": "H 99%", "motion": "bends NiH₄ groups"}, {"frequency_cm-1": 1500, "symmetry": "A", "relative_intensity": null, "raman_active": true, "kinetic_energy": "H 99%", "motion": "stretches Ni–H antisymmetrically"}, {"frequency_cm-1": 1503, "symmetry": "T", "relative_intensity": 100, "raman_active": true, "kinetic_energy": "H 99%", "motion": "stretches Ni–H antisymmetrically"}, {"frequency_cm-1": 1552, "symmetry": "E", "relative_intensity": null, "raman_active": true, "kinetic_energy": "H 99%", "motion": "stretches Ni–H antisymmetrically"}, {"frequency_cm-1": 1558, "symmetry": "T", "relative_intensity": 2, "raman_active": true, "kinetic_energy": "H 99%", "motion": "stretches Ni–H antisymmetrically"}, {"frequency_cm-1": 1565, "symmetry": "T", "relative_intensity": 29, "raman_active": true, "kinetic_energy": "H 99%", "motion": "stretches Ni–H antisymmetrically"}, {"frequency_cm-1": 1602, "symmetry": "T", "relative_intensity": 4, "raman_active": true, "kinetic_energy": "H 100%", "motion": "stretches Ni–H symmetrically"}, {"frequency_cm-1": 1615, "symmetry": "A", "relative_intensity": null, "raman_active": true, "kinetic_energy": "H 100%", "motion": "stretches Ni–H symmetrically"}]}, "ground_state": {"method": "r²SCAN", "program": "dft", "energy_above_hull_meV_per_atom": 0, "magnetic_order": "none"}, "notes_on_the_results": {"notes": ["The Born charges, as means over directions and each element's atoms, are 2.31 for Sr, 1.82 for Mg, −1.74 for Ni and −0.60 for H. A line's dipole needn't follow from the mean Born charges, since their principal values run from 1.26 to 2.10 for Mg and from −1.06 to −0.36 for H. A flat surface's strongest phonon polariton, at which the permittivity is −1, lies at 1517 cm⁻¹."]}, "run_times": {"this_property": ["r²SCAN DFPT Γ-point phonons, permittivity and Born charges with their ground state (28 atoms, 54 k-points, further k-points of its own for the field's response): 38 s on 16 vCPUs (AMD EPYC)."]}}